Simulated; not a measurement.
{"formula": "MnZn5", "space_group": "Amm2", "property": "electric field gradients and quadrupole couplings", "method": {"name": "r²SCAN", "program": "dft", "known_error": "In our tests on 74 crystals, none a known magnet or with a U, 83 quadrupole couplings lay typically 10% from the measured ones, but small ones can be far off, and in four salts with nearly degenerate d orbitals Fe's Mössbauer splittings were mostly 1.6 to 3 times too large."}, "notes": ["The gradients are for atoms at rest. Vzz is the tensor's principal value of largest size. A coupling is the size of eQVzz/h, for the isotope's tabulated quadrupole moment Q (Stone, IAEA, INDC(NDS)-0833, 2021). A site's number counts its element's sites in the structure's order.", "The remaining notes are on the crystal's structure and ground state.", "r²SCAN can give a metal moments that are too large, or that the real one lacks, and can choose the wrong order."], "caution": "Some of these results are doubtful; see the notes after them.", "values": {"sites": {"Mn": {"Vzz_1e21_V_per_m2": -3.25, "asymmetry": 0.32, "Vzz_axis": "along b (towards a neighbouring Mn)", "isotope": "55Mn", "quadrupole_coupling_size_MHz": 25.9, "highest_NQR_line_MHz": 7.62}, "Zn1": {"Vzz_1e21_V_per_m2": -1.76, "asymmetry": 0.02, "isotope": "67Zn", "quadrupole_coupling_size_MHz": 5.18, "highest_NQR_line_MHz": 1.55}, "Zn2": {"Vzz_1e21_V_per_m2": -2.02, "asymmetry": 0.39, "isotope": "67Zn", "quadrupole_coupling_size_MHz": 5.97, "highest_NQR_line_MHz": 1.74}, "Zn3": {"Vzz_1e21_V_per_m2": -0.96, "asymmetry": 0.25, "isotope": "67Zn", "quadrupole_coupling_size_MHz": 2.84, "highest_NQR_line_MHz": 0.841}, "Zn4": {"Vzz_1e21_V_per_m2": -4.83, "asymmetry": 0.43, "isotope": "67Zn", "quadrupole_coupling_size_MHz": 14.2, "highest_NQR_line_MHz": 4.13}, "Zn5": {"Vzz_1e21_V_per_m2": 2.28, "asymmetry": 0.9, "isotope": "67Zn", "quadrupole_coupling_size_MHz": 6.73, "highest_NQR_line_MHz": 1.81}}}, "structure": {"cell": {"a": 4.325, "b": 2.786, "c": 14.056}, "sites": [["Mn", "2a", 0, 0, 0], ["Zn", "2a", 0, 0, 0.334], ["Zn", "2a", 0, 0, 0.6635], ["Zn", "2b", 0.5, 0, 0.2189], ["Zn", "2b", 0.5, 0, 0.5516], ["Zn", "2b", 0.5, 0, 0.8877]], "relaxed_in": "r²SCAN", "starting_structure": "a calculated one from the Alexandria database"}, "ground_state": {"method": "r²SCAN", "program": "dft", "energy_above_hull_meV_per_atom": 35, "magnetic_order": "antiferromagnetic", "kind_of_order_is_decided_in_this_method": false}, "notes_on_the_results": {"notes": ["By Löwdin's projections, Mn's d orbitals hold 5.81 electrons, and dxy + dx²−y² − (dxz + dyz)/2 − dz² is −0.08, with z along the axis of Vzz. These counts move charge from anions to cations, so they compare only between sites with like neighbours, and to about 0.03 electron. A positive imbalance makes Vzz more positive, but uneven p orbitals, which aren't counted, often outweigh it.", "At Zn1, Zn2, Zn3, Zn4 and Zn5, a coarser mesh of k-points may change the gradient by up to a quarter, or by 0.04 × 10²¹ V/m² where it is small.", "The gradients are those of the magnetic state, whose order, uneven filling of the orbitals or slight distortion can give a site a gradient or an asymmetry that the structure's symmetry forbids. Where it makes a site's atoms differ, the largest is given. Vzz runs from −2.02 to −1.84 at Zn2, from −0.96 to −0.77 at Zn3 and from −4.83 to −2.99 at Zn4. An NQR line leaves out the hyperfine field of that order, which would split it.", "Where the asymmetry is near 1, Vzz's sign and axis say little.", "The remaining notes are on the crystal's structure and ground state.", "Another structure of this formula, one from Alexandria in space group Cmmm, lies 24 meV per atom below the crystal.", "The magnetic order is undecided, since the lowest states are too close to rank with confidence.", "In its magnetic order, a distortion shifts atoms by up to 0.02 Å, which is averaged out in the structure that is given."]}, "run_times": {"this_property": ["r²SCAN single point with electric field gradients, 2 runs (24 atoms, spin-polarised): 4.9 min (560 k-points) and 7.5 min (280 k-points) on 16 vCPUs.", "r²SCAN single point (24 atoms, 280 k-points, spin-polarised): 5.5 min on 16 vCPUs (Intel Xeon).", "Together these used 4.8 vCPU-hours."]}}